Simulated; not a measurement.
{"series": "Defects between the atoms in In2O3, at a charge of +1, as scatterers of heat", "what_changes": "the guest", "about": "These values are gathered from the members' own records, and the series may have further members that aren't given here. A pair of members is compared in the methods that have both. The methods disagree on it if two put it in opposite orders, each by more than any stated margin, and it's otherwise too close to tell if one is within that margin. Signs are counted likewise. A percentage is null where the mean size is within the margin. Agreement between methods doesn't show that they're right.", "quantities": [{"quantity": "the thermal resistivity that 1e20 defects per cm³ add at 300 K, in m K/kW", "methods_and_checks": ["Each value is from VASP's force constants in that method, our T-matrix for one defect, and phono3py's Boltzmann equation, with our own sum over the three lowest branches. HSE06 and PBEsol take part of their force constants from r²SCAN, so the three aren't independent. Scattering by free carriers is left out, and for dopants that give them the measured added resistivity is typically four times r²SCAN's. For other impurities r²SCAN's is typically off by a factor of 1.6, either way. Both missed our pass mark of 1.5. Defects nearly always lower the conductivity, so the tally of signs says little here."], "members": [{"member": "H", "r²SCAN": 4.13, "HSE06": 3.7, "PBEsol": 4.56}, {"member": "Li", "r²SCAN": 5.18, "HSE06": 5.32, "PBEsol": 5.31}, {"member": "Na", "r²SCAN": 7.1, "HSE06": 7.73, "PBEsol": 7.98}, {"member": "Cu", "r²SCAN": 27.1, "HSE06": 29.3, "PBEsol": 25.8}], "agreement": {"all methods": {"on_each_member's_sign": {"agree": 4, "disagree": 0}, "on_each_pair's_order": {"agree": 6, "disagree": 0}}, "HSE06 against r²SCAN": {"on_each_member's_sign": {"agree": 4, "disagree": 0}, "on_each_pair's_order": {"agree": 6, "disagree": 0}, "mean_difference": 0.635, "mean_absolute_difference_as_percent_of_the_mean_size": 7.8, "mean_absolute_difference_in_changes_between_members_as_percent_of_their_mean_size": 11.8}, "PBEsol against r²SCAN": {"on_each_member's_sign": {"agree": 4, "disagree": 0}, "on_each_pair's_order": {"agree": 6, "disagree": 0}, "mean_difference": 0.035, "mean_absolute_difference_as_percent_of_the_mean_size": 6.3, "mean_absolute_difference_in_changes_between_members_as_percent_of_their_mean_size": 9.7}}}, {"quantity": "the fall in the conductivity, as a mean over directions, at 300 K with 1e20 defects per cm³, in per cent", "methods_and_checks": ["Each value is from VASP's force constants in that method, our T-matrix for one defect, and phono3py's Boltzmann equation, with our own sum over the three lowest branches. HSE06 and PBEsol take part of their force constants from r²SCAN, so the three aren't independent. Scattering by free carriers is left out, and for dopants that give them the measured added resistivity is typically four times r²SCAN's. For other impurities r²SCAN's is typically off by a factor of 1.6, either way. Both missed our pass mark of 1.5. Defects nearly always lower the conductivity, so the tally of signs says little here."], "members": [{"member": "H", "r²SCAN": 5.1, "HSE06": 4.4, "PBEsol": 5.3}, {"member": "Li", "r²SCAN": 6.3, "HSE06": 6.1, "PBEsol": 6.1}, {"member": "Na", "r²SCAN": 8.4, "HSE06": 8.7, "PBEsol": 8.9}, {"member": "Cu", "r²SCAN": 25.8, "HSE06": 26.5, "PBEsol": 24.0}], "agreement": {"margin": 1.0, "all methods": {"on_each_member's_sign": {"agree": 4, "disagree": 0}, "on_each_pair's_order": {"agree": 5, "disagree": 0, "too_close_to_tell": 1}}, "HSE06 against r²SCAN": {"on_each_member's_sign": {"agree": 4, "disagree": 0}, "on_each_pair's_order": {"agree": 6, "disagree": 0}, "mean_difference": 0.025, "mean_absolute_difference_as_percent_of_the_mean_size": 4.2, "mean_absolute_difference_in_changes_between_members_as_percent_of_their_mean_size": 7.3}, "PBEsol against r²SCAN": {"on_each_member's_sign": {"agree": 4, "disagree": 0}, "on_each_pair's_order": {"agree": 5, "disagree": 0, "too_close_to_tell": 1}, "mean_difference": -0.325, "mean_absolute_difference_as_percent_of_the_mean_size": 5.9, "mean_absolute_difference_in_changes_between_members_as_percent_of_their_mean_size": 11.4}}}]}